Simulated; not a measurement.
{"series": "Ions by the loss of H from AsH₃₋ₙ(NEt2)ₙ, in the gas", "what_changes": "the number of H ligands that NEt2 replaces, n", "about": "These values are gathered from the members' own records, and the series may have further members that aren't given here. A pair of members is compared in the methods that have both. The methods disagree on it if two put it in opposite orders, each by more than any stated margin, and it's otherwise too close to tell if one is within that margin. Signs are counted likewise. A percentage is null where the mean size is within the margin. Agreement between methods doesn't show that they're right.", "quantities": [{"quantity": "the threshold at 0 K of dissociative attachment, with the electron on what is lost, in eV", "methods_and_checks": ["A threshold is the least energy that an electron has to bring for the parts at rest, with no barrier or resonance calculated, and a negative one means that the step gives out energy. Single points in PySCF, in a triple-zeta basis with diffuse functions (quadruple zeta for CCSD(T)), on ωB97X-D3(BJ) structures, with a shared spin–orbit shift and, unless the value is vertical, zero-point energy. A member may never have been made. Each ion has the lowest form that any start reached. Other isomers weren't searched for, and may lie lower. Thresholds of attachment aren't checked against measurements."], "members": [{"member": "e⁻ + AsH3 → AsH2 + H⁻", "ωB97M-V": 2.33, "PBE0-D3(BJ)": 2.45, "r²SCAN-D4": 2.38, "B2GP-PLYP-D3(BJ)": 2.52, "CCSD(T)": 2.39}, {"member": "e⁻ + AsH2(NEt2) → AsH(NEt2) + H⁻", "ωB97M-V": 2.03, "PBE0-D3(BJ)": 2.11, "r²SCAN-D4": 2.01, "B2GP-PLYP-D3(BJ)": 2.2, "CCSD(T)": 2.1}, {"member": "e⁻ + AsH(NEt2)2 → As(NEt2)2 + H⁻", "ωB97M-V": 2.06, "PBE0-D3(BJ)": 2.13, "r²SCAN-D4": 2.02, "B2GP-PLYP-D3(BJ)": 2.23}], "agreement": {"margin": 0.05, "all methods": {"on_each_member's_sign": {"agree": 3, "disagree": 0}, "on_each_pair's_order": {"agree": 2, "disagree": 0, "too_close_to_tell": 1}}, "PBE0-D3(BJ) against ωB97M-V": {"on_each_member's_sign": {"agree": 3, "disagree": 0}, "on_each_pair's_order": {"agree": 2, "disagree": 0, "too_close_to_tell": 1}, "mean_difference": 0.09, "mean_absolute_difference_as_percent_of_the_mean_size": 4.2, "mean_absolute_difference_in_changes_between_members_as_percent_of_their_mean_size": 16.7}, "r²SCAN-D4 against ωB97M-V": {"on_each_member's_sign": {"agree": 3, "disagree": 0}, "on_each_pair's_order": {"agree": 2, "disagree": 0, "too_close_to_tell": 1}, "mean_difference": -0.00333, "mean_absolute_difference_as_percent_of_the_mean_size": 1.7, "mean_absolute_difference_in_changes_between_members_as_percent_of_their_mean_size": 30.0}, "B2GP-PLYP-D3(BJ) against ωB97M-V": {"on_each_member's_sign": {"agree": 3, "disagree": 0}, "on_each_pair's_order": {"agree": 2, "disagree": 0, "too_close_to_tell": 1}, "mean_difference": 0.177, "mean_absolute_difference_as_percent_of_the_mean_size": 8.3, "mean_absolute_difference_in_changes_between_members_as_percent_of_their_mean_size": 6.7}, "CCSD(T) against ωB97M-V": {"on_each_member's_sign": {"agree": 2, "disagree": 0}, "on_each_pair's_order": {"agree": 1, "disagree": 0}, "mean_difference": 0.065, "mean_absolute_difference_as_percent_of_the_mean_size": 3.0, "mean_absolute_difference_in_changes_between_members_as_percent_of_their_mean_size": 3.3}}}, {"quantity": "the threshold at 0 K of dissociative ionisation, in eV", "methods_and_checks": ["A threshold is the least energy that an electron has to bring for the parts at rest, with no barrier or resonance calculated, and a negative one means that the step gives out energy. Single points in PySCF, in a triple-zeta basis with diffuse functions (quadruple zeta for CCSD(T)), on ωB97X-D3(BJ) structures, with a shared spin–orbit shift and, unless the value is vertical, zero-point energy. A member may never have been made. Each ion has the lowest form that any start reached. Other isomers weren't searched for, and may lie lower. The check that follows covers only the members that are marked as within it. On 16 measured thresholds of dissociative ionisation (of halomethanes, three hydrides and three carbonyls), ωB97M-V is off by a mean of 0.25 eV (2.1%), which passes the limit of 3% that was set beforehand, as do its trends."], "members": [{"member": "e⁻ + AsH3 → AsH2⁺ + H + 2 e⁻", "note": "It's within the check.", "ωB97M-V": 12.41, "PBE0-D3(BJ)": 12.53, "r²SCAN-D4": 12.72, "B2GP-PLYP-D3(BJ)": 12.38, "CCSD(T)": 12.46}, {"member": "e⁻ + AsH2(NEt2) → AsH(NEt2)⁺ + H + 2 e⁻", "ωB97M-V": 9.38, "PBE0-D3(BJ)": 9.31, "r²SCAN-D4": 9.3, "B2GP-PLYP-D3(BJ)": 9.19, "CCSD(T)": 9.32}, {"member": "e⁻ + AsH(NEt2)2 → As(NEt2)2⁺ + H + 2 e⁻", "ωB97M-V": 8.49, "PBE0-D3(BJ)": 8.36, "r²SCAN-D4": 8.3, "B2GP-PLYP-D3(BJ)": 8.26}], "agreement": {"margin": 0.05, "all methods": {"on_each_member's_sign": {"agree": 3, "disagree": 0}, "on_each_pair's_order": {"agree": 3, "disagree": 0}}, "PBE0-D3(BJ) against ωB97M-V": {"on_each_member's_sign": {"agree": 3, "disagree": 0}, "on_each_pair's_order": {"agree": 3, "disagree": 0}, "mean_difference": -0.0267, "mean_absolute_difference_as_percent_of_the_mean_size": 1.1, "mean_absolute_difference_in_changes_between_members_as_percent_of_their_mean_size": 6.4}, "r²SCAN-D4 against ωB97M-V": {"on_each_member's_sign": {"agree": 3, "disagree": 0}, "on_each_pair's_order": {"agree": 3, "disagree": 0}, "mean_difference": 0.0133, "mean_absolute_difference_as_percent_of_the_mean_size": 1.9, "mean_absolute_difference_in_changes_between_members_as_percent_of_their_mean_size": 12.8}, "B2GP-PLYP-D3(BJ) against ωB97M-V": {"on_each_member's_sign": {"agree": 3, "disagree": 0}, "on_each_pair's_order": {"agree": 3, "disagree": 0}, "mean_difference": -0.15, "mean_absolute_difference_as_percent_of_the_mean_size": 1.5, "mean_absolute_difference_in_changes_between_members_as_percent_of_their_mean_size": 5.1}, "CCSD(T) against ωB97M-V": {"on_each_member's_sign": {"agree": 2, "disagree": 0}, "on_each_pair's_order": {"agree": 1, "disagree": 0}, "mean_difference": -0.005, "mean_absolute_difference_as_percent_of_the_mean_size": 0.5, "mean_absolute_difference_in_changes_between_members_as_percent_of_their_mean_size": 3.6}}}, {"quantity": "the threshold at 0 K of dissociative attachment, with the electron on what remains, in eV", "methods_and_checks": ["A threshold is the least energy that an electron has to bring for the parts at rest, with no barrier or resonance calculated, and a negative one means that the step gives out energy. Single points in PySCF, in a triple-zeta basis with diffuse functions (quadruple zeta for CCSD(T)), on ωB97X-D3(BJ) structures, with a shared spin–orbit shift and, unless the value is vertical, zero-point energy. A member may never have been made. Each ion has the lowest form that any start reached. Other isomers weren't searched for, and may lie lower. Thresholds of attachment aren't checked against measurements."], "members": [{"member": "e⁻ + AsH3 → AsH2⁻ + H", "ωB97M-V": 1.91, "PBE0-D3(BJ)": 1.87, "r²SCAN-D4": 1.89, "B2GP-PLYP-D3(BJ)": 1.9, "CCSD(T)": 1.89}, {"member": "e⁻ + AsH2(NEt2) → AsH(NEt2)⁻ + H", "ωB97M-V": 1.85, "PBE0-D3(BJ)": 1.82, "r²SCAN-D4": 1.83, "B2GP-PLYP-D3(BJ)": 1.84, "CCSD(T)": 1.83}, {"member": "e⁻ + AsH(NEt2)2 → As(NEt2)2⁻ + H", "ωB97M-V": 1.93, "PBE0-D3(BJ)": 1.93, "r²SCAN-D4": 1.9, "B2GP-PLYP-D3(BJ)": 1.94}], "agreement": {"margin": 0.05, "all methods": {"on_each_member's_sign": {"agree": 3, "disagree": 0}, "on_each_pair's_order": {"agree": 1, "disagree": 0, "too_close_to_tell": 2}}, "PBE0-D3(BJ) against ωB97M-V": {"on_each_member's_sign": {"agree": 3, "disagree": 0}, "on_each_pair's_order": {"agree": 1, "disagree": 0, "too_close_to_tell": 2}, "mean_difference": -0.0233, "mean_absolute_difference_as_percent_of_the_mean_size": 1.2, "mean_absolute_difference_in_changes_between_members_as_percent_of_their_mean_size": 50.0}, "r²SCAN-D4 against ωB97M-V": {"on_each_member's_sign": {"agree": 3, "disagree": 0}, "on_each_pair's_order": {"agree": 2, "disagree": 0, "too_close_to_tell": 1}, "mean_difference": -0.0233, "mean_absolute_difference_as_percent_of_the_mean_size": 1.2, "mean_absolute_difference_in_changes_between_members_as_percent_of_their_mean_size": 12.5}, "B2GP-PLYP-D3(BJ) against ωB97M-V": {"on_each_member's_sign": {"agree": 3, "disagree": 0}, "on_each_pair's_order": {"agree": 2, "disagree": 0, "too_close_to_tell": 1}, "mean_difference": -0.00333, "mean_absolute_difference_as_percent_of_the_mean_size": 0.5, "mean_absolute_difference_in_changes_between_members_as_percent_of_their_mean_size": 25.0}, "CCSD(T) against ωB97M-V": {"on_each_member's_sign": {"agree": 2, "disagree": 0}, "on_each_pair's_order": {"agree": 1, "disagree": 0}, "mean_difference": -0.02, "mean_absolute_difference_as_percent_of_the_mean_size": 1.1, "mean_absolute_difference_in_changes_between_members_as_percent_of_their_mean_size": 0.0}}}]}